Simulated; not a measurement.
{"formula": "KNdTe4", "space_group": "P4/nbm", "property": "dielectric response", "method": {"name": "r²SCAN perturbation theory for the field, and r²SCAN+rVV10 finite displacements for the vibrations, at 0 K", "program": "our DFT code", "known_error": "In our tests against measurements, in r²SCAN, electronic permittivities of main-group and closed-shell compounds were typically 4% too high (65 crystals), and static ones under 20 were 4% off (85, mostly measured at room temperature), but no tested crystal had 4f in the core without being an oxide."}, "notes": ["In our tests on crystals that have gaps under 1.5 eV and no Pb or Bi, the electronic permittivity was up to 40% off.", "The indices and the reflectance, at normal incidence, hold well below the gap and above the vibrations, and the polarisability is by Clausius and Mossotti's relation. A single permittivity is a mean over directions, and the single index and the reflectance follow from the mean electronic permittivity. The principal indices are listed lowest first, and the birefringence is their spread.", "Tensors have x along a and y in the plane of a and b, and a Born tensor is that of the atom at its site's listed position, with a row for each direction of the field.", "The listed frequencies are harmonic, at Γ and transverse, with each degenerate set given once. Stability away from Γ wasn't calculated.", "The values leave out spin–orbit coupling.", "The remaining notes are on the crystal's structure and ground state.", "Nd is calculated as trivalent, with its 4f electrons held in the core, so their moment and levels are left out. Its PAW file is pslibrary's, regenerated with an added f projector that was set by agreement with VASP.", "Without spin–orbit coupling, a narrow gap in r²SCAN+rVV10 of a compound of Sb, Te, Hg or Tl can be too wide as well as too narrow.", "The ground state's values with spin–orbit coupling are our DFT code's without it, plus the changes that VASP finds in r²SCAN, since our DFT code can't add it with our PAW files that hold 4f electrons in the core."], "caution": "Some of these results are doubtful; see the notes after them.", "structure": {"origin_choice": 2, "cell": {"a": 6.921, "c": 8.686}, "sites": [["K", "2a", 0.25, 0.25, 0], ["Nd", "2b", 0.25, 0.25, 0.5], ["Te", "8m", 0.1073, 0.8927, 0.2807]], "relaxed_in": "r²SCAN+rVV10", "starting_structure": "a measured one from the Crystallography Open Database"}, "values": {"static_permittivity": 11.9, "electronic_permittivity": 8.93, "ionic_permittivity": 2.92, "refractive_index": 2.99, "principal_refractive_indices": [2.181, 3.32, 3.32], "birefringence": 1.139, "reflectance_below_the_gap": 0.249, "electronic_polarisability_Å3_per_formula_unit": 36.0, "static_permittivity_tensor": [[14.4, 0, 0], [0, 14.4, 0], [0, 0, 6.75]], "electronic_permittivity_tensor": [[11.0, 0, 0], [0, 11.0, 0], [0, 0, 4.76]], "born_charges_e": [{"site": "K", "mean": 1.38, "tensor": [[1.11, 0, 0], [0, 1.11, 0], [0, 0, 1.92]]}, {"site": "Nd", "mean": 3.02, "tensor": [[3.71, 0, 0], [0, 3.71, 0], [0, 0, 1.63]]}, {"site": "Te", "mean": -1.1, "tensor": [[-1.2, -1.14, 0.51], [-1.14, -1.2, -0.51], [0, 0, -0.89]]}], "infrared_active_frequencies_cm-1": [79, 82, 94, 127, 131, 142, 173], "permittivity_that_each_adds": [0.04, 0.31, 0.03, 0.64, 1.88, 0.03, 0.0], "other_optical_frequencies_cm-1": [35, 52, 60, 72, 75, 85, 88, 88, 106, 108, 111, 113, 129, 137, 170, 179, 181], "highest_polar_longitudinal_frequency_cm-1": 173}, "ground_state": {"method": "r²SCAN+rVV10", "program": "our DFT code", "energy_above_hull_meV_per_atom": 0, "magnetic_order_without_4f_moments": "none"}, "notes_on_the_results": {"notes": ["The least direct gap is only 1.21 eV in r²SCAN+rVV10, whose gaps are usually too narrow, so the electronic permittivity and the figures that grow with it may be too large. In our tests r²SCAN's ε∞ was 7% above measurement in GaAs, but 29% in Cu₂O, whose band edge has d states.", "Of the 2.92 that the ions add to the mean permittivity, 1.88 comes from the vibration at 131 cm⁻¹ (kinetic energy 58% Nd and 37% Te), 0.64 from that at 127 cm⁻¹ (49% K, 28% Nd and 23% Te) and 0.31 from that at 82 cm⁻¹ (87% Te). The polar vibrations' mean frequency, weighted by what each adds and taken over inverse squares, is 120 cm⁻¹.", "The lowest optical vibration's kinetic energy is 73% Te and 25% Nd, and the highest one's 100% Te.", "The structure's symmetry forbids piezoelectricity."]}, "run_times": {"this_property": ["Our DFT code, r²SCAN+rVV10 finite-difference Γ-point phonons with their ground state (12 atoms, 64 k-points): 7.8 min on 16 vCPUs (Intel Xeon).", "Our DFT code, r²SCAN DFPT permittivity and Born charges with their ground state (12 atoms, 64 k-points, 240-point k-mesh for the field's response in a reduced basis): 6.5 min on 16 vCPUs (AMD EPYC).", "Together these used 3.8 vCPU-hours."]}}